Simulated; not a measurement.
{"formula": "Pd12AlSb3", "space_group": "P4/mmm", "property": "electric field gradients and quadrupole couplings", "method": {"name": "r²SCAN", "program": "dft", "known_error": "In our tests on 74 crystals, 83 quadrupole couplings of various elements lay typically 10% from the measured ones, and within 25% four times in five, though small ones can be far off."}, "notes": ["Spin–orbit coupling is left out, which can move the gradients at and beside Sb. In our tests it moved some heavy elements' by next to nothing, and Bi's in Bi₂Se₃ by over half."], "caution": "Some of these results are doubtful; see the notes after them.", "values": {"sites": null}, "structure": {"cell": {"a": 3.991, "c": 15.876}, "sites": [["Pd", "1a", 0, 0, 0], ["Pd", "1b", 0, 0, 0.5], ["Pd", "2g", 0, 0, 0.2475], ["Pd", "4i", 0, 0.5, 0.118], ["Pd", "4i", 0, 0.5, 0.373], ["Al", "1c", 0.5, 0.5, 0], ["Sb", "1d", 0.5, 0.5, 0.5], ["Sb", "2h", 0.5, 0.5, 0.2416]], "relaxed_in": "r²SCAN", "starting_structure": "a calculated one from the Alexandria database"}, "ground_state": {"method": "r²SCAN", "program": "dft", "energy_above_hull_meV_per_atom": 48, "magnetic_order": "none"}, "notes_on_the_results": {"notes": ["The gradients are for atoms at rest. Vzz is the tensor's principal value of largest size, in 10²¹ V/m², and η its asymmetry. C_Q is the size of eQVzz/h, for ¹²¹Sb, which has spin 5/2 and Q = −543 mb (Stone, IAEA, INDC(NDS)-0833, 2021). A site's number counts its element's sites in the structure's order. None is given as a value, since a gradient at Sb didn't settle.", "The gradient at Sb1 didn't settle, since its Vzz of about +0.73 changes by 0.26 on a coarser mesh of k-points.", "At Sb2, Vzz = +2.74 along c and η = 0, so ¹²¹Sb has C_Q = 35.9 MHz and its highest NQR line at 10.8 MHz. A coarser mesh of k-points changes it by 5%.", "By Löwdin's projections, Sb2's p orbital along the axis of Vzz holds 1.02 electrons, and the two across it 1.05 each on average. These counts move charge from anions to cations, so they compare only between sites with like neighbours, and to about 0.03 electron. In our tests an imbalance of under 0.2 electron followed the gradient poorly.", "Vzz at other sites: Pd1 −5.70, Pd2 −9.15, Pd3 −8.99, Pd4 −7.96, Pd5 −9.12, Al −0.09.", "At another element's site that isn't called unsure, a coarser mesh of k-points may change the gradient by up to a quarter, or by 0.04 × 10²¹ V/m² where it is small."]}, "run_times": {"this_property": ["r²SCAN single point with electric field gradients (16 atoms, 726 k-points): 30 s on 16 vCPUs (Intel Xeon).", "r²SCAN single point with electric field gradients (16 atoms, 392 k-points): 65 s on 4 vCPUs (Intel Xeon).", "r²SCAN single point (16 atoms, 864 k-points): 37 s on 16 vCPUs (Intel Xeon).", "Together these used 22 vCPU-minutes."]}}